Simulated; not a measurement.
{"formula": "Ti4AuGeN2", "space_group": "P-6m2", "property": "Mössbauer parameters", "of": {"nucleus": "197Au"}, "method": {"name": "r²SCAN", "program": "dft", "known_error": "Those of linear gold(I) were 11 to 38% too small, and those of square-planar gold(III) up to 1.9 mm/s off, most of all where the measured one is near zero."}, "notes": ["Spin–orbit coupling is left out, which can move the gradients at and beside Au. In our tests it moved some heavy elements' by next to nothing, and Bi's in Bi₂Se₃ by over half.", "The line was fitted to shifts from −1.47 to +2.45 mm/s, so one outside that range may be further off."], "values": {"sites": {"Au": {"isomer_shift_mm_per_s": null, "quadrupole_splitting_mm_per_s": -3.43, "Vzz_1e21_V_per_m2": -32.4, "asymmetry": 0, "Vzz_axis": "along c"}}}, "structure": {"cell": {"a": 3.028, "c": 13.129}, "sites": [["Ti", "2g", 0, 0, 0.3435], ["Ti", "2h", "1/3", "2/3", 0.17], ["Au", "1a", 0, 0, 0], ["Ge", "1d", "1/3", "2/3", 0.5], ["N", "2i", "2/3", "1/3", 0.2545]], "relaxed_in": "r²SCAN", "starting_structure": "a calculated one from the Open Quantum Materials Database"}, "ground_state": {"method": "r²SCAN", "program": "dft", "energy_above_hull_meV_per_atom": 53, "magnetic_order": "none"}, "notes_on_the_results": {"notes": ["The parameters are for atoms at rest. Velocities are for the γ ray of 77.3 keV. The splitting has the sign of eQVzz, for the ground level's tabulated quadrupole moment Q of +547 mb (Stone, IAEA, INDC(NDS)-0833, 2021).", "At Au the isomer shift comes out as +3.78 mm/s.", "By Löwdin's projections in the DFT code, Au's d orbitals hold 9.59 electrons, and dxy + dx²−y² − (dxz + dyz)/2 − dz² is +0.08, with z along the axis of Vzz. These counts move charge from anions to cations, so they compare only between sites with like neighbours, and to about 0.03 electron. A positive imbalance makes Vzz more positive, but uneven p orbitals, which aren't counted, often outweigh it.", "The isomer shift is against a source in Pt, from the density at the nucleus by a straight line that is fitted to the measured shifts of 12 sites. It misses those by nearly a fifth of their range, so the shift isn't given as a value."]}, "run_times": {"this_property": ["r²SCAN single point with electric field gradients (8 atoms, 5,103 k-points): 3.1 min on 4 vCPUs (Intel Xeon).", "r²SCAN single point with electric field gradients on a coarser k-mesh as a check (8 atoms, 2,205 k-points): 34 s on 4 vCPUs (Intel Xeon).", "r²SCAN single point (8 atoms, 1,024 k-points): 21 s on 4 vCPUs (AMD EPYC).", "Together these used 16 vCPU-minutes."]}}